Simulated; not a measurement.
{"material": "amorphous Ge₂₀Sb₂₀Si₁₄Te₄₆", "nominal_atomic_percent": {"Ge": 20.0, "Sb": 20.0, "Si": 14.0, "Te": 46.0}, "how_its_cells_were_made": "A learned potential (a NEP) cooled 6 melts of about 100 atoms (starting temperature 1200 K) at 0.7 K/ps, under 0.3 GPa, and another, PET-MAD, annealed them. VASP, in r²SCAN+rVV10 without spin, then relaxed each glass's atoms and volume at 0 K. The melts were cooled under a load, which was chosen to bring six trial glasses near their measured densities. So fast a quench leaves more disorder than a real glass has, and the composition may really crystallise or unmix.", "cell": "Number 6 of 6. One cell's values scatter about the glass's.", "atoms_in_the_cell": {"Ge": 20, "Sb": 20, "Si": 14, "Te": 46}, "structure": {"method": "A learned potential's quench, last relaxed in r²SCAN+rVV10 by our DFT code.", "cubic_cell_side_angstrom": 14.841, "positions_angstrom": {"Ge": [[6.15, 3.08, 11.11], [1.62, 14.67, 5.52], [8.53, 5.08, 13.51], [8.12, 5.0, 2.76], [11.1, 5.84, 10.48], [8.04, 0.16, 2.01], [12.29, 1.72, 7.89], [5.33, 7.99, 3.52], [12.43, 5.0, 12.51], [0.06, 10.92, 0.46], [5.37, 12.44, 1.6], [13.7, 8.46, 7.06], [8.58, 2.98, 11.85], [6.04, 0.65, 3.29], [7.09, 5.78, 0.64], [0.75, 3.14, 6.94], [5.98, 8.59, 12.62], [13.17, 5.43, 9.19], [13.95, 7.33, 2.71], [11.15, 6.05, 6.06]], "Sb": [[6.63, 12.42, 10.64], [4.5, 9.97, 5.16], [4.68, 5.03, 6.22], [2.05, 4.15, 12.56], [3.39, 7.33, 7.53], [11.43, 12.62, 2.74], [11.29, 9.64, 6.73], [3.35, 6.17, 3.34], [9.31, 13.29, 6.05], [10.8, 4.56, 2.83], [6.23, 3.29, 3.78], [2.17, 10.3, 2.02], [5.88, 8.56, 0.9], [5.53, 3.54, 0.98], [5.47, 5.53, 10.3], [4.14, 10.75, 0.0], [3.34, 2.46, 6.79], [1.95, 12.4, 10.0], [9.12, 12.09, 8.83], [8.43, 10.09, 1.17]], "Si": [[9.84, 14.41, 9.74], [1.88, 6.82, 5.46], [14.22, 13.17, 0.07], [0.16, 6.66, 10.12], [13.26, 11.25, 11.79], [0.24, 5.16, 5.75], [13.62, 13.92, 2.17], [5.34, 10.66, 9.16], [5.99, 11.77, 3.9], [13.1, 12.21, 9.56], [13.35, 6.11, 6.96], [14.59, 1.93, 14.69], [4.0, 0.42, 10.99], [11.29, 10.77, 9.09]], "Te": [[4.07, 5.98, 13.11], [1.13, 14.73, 14.05], [5.87, 13.87, 5.35], [2.22, 5.4, 9.21], [11.54, 9.44, 11.24], [9.78, 7.4, 7.79], [7.99, 2.17, 0.31], [4.14, 9.04, 10.68], [12.73, 10.09, 1.67], [7.4, 6.82, 4.6], [1.9, 7.57, 1.28], [3.85, 12.3, 7.95], [9.98, 0.44, 3.65], [10.37, 3.66, 5.55], [14.35, 3.08, 9.29], [9.24, 0.83, 7.6], [0.64, 13.04, 3.62], [11.16, 7.28, 3.7], [8.87, 0.29, 11.98], [1.7, 0.36, 9.96], [6.94, 4.61, 7.84], [0.55, 10.29, 12.77], [7.83, 10.56, 12.35], [0.04, 12.28, 7.81], [2.57, 1.98, 4.14], [1.42, 3.72, 0.44], [10.04, 3.5, 9.7], [4.19, 14.71, 1.64], [0.32, 8.79, 4.82], [6.56, 9.65, 7.16], [14.37, 4.68, 3.44], [12.4, 14.66, 9.98], [7.81, 6.8, 11.46], [5.71, 1.21, 9.32], [0.36, 9.0, 9.16], [4.32, 2.11, 12.85], [14.7, 6.45, 12.68], [12.19, 12.88, 13.43], [8.34, 10.77, 3.91], [13.06, 1.49, 1.81], [4.24, 13.05, 12.2], [12.11, 12.73, 5.55], [7.71, 12.81, 0.34], [10.87, 6.01, 14.43], [13.02, 2.44, 12.79], [14.1, 1.24, 5.81]]}}, "density": {"method": "The volume that VASP's r²SCAN+rVV10 gave after the learned potential's quench.", "known_error": "It was about 4% under the measured density in 32 chalcogenide glasses and films.", "g_per_cm3": 5.16}, "thermal_conductivity": {"method": "Calculated by the harmonic theory of Allen and Feldman, in r²SCAN+rVV10 without spin, by our plane-wave PAW DFT code. That relaxed the cell's atoms again at its volume, to 0.003 eV/Å, and found its force constants by perturbation theory, at 300 eV and Γ. They were interpolated to 4×4×4 wavevectors, with the long-ranged forces of the Born charges. A mode's diffusivity sums its couplings to the others by the heat flux, and we gave that sum's delta function a Gaussian's standard deviation of 0.33 meV, which is four spacings of the lower half of the modes. The modes have Bose–Einstein statistics, and the structure is frozen at every temperature. Anharmonicity, the long free paths of sound waves, any electrons' heat and a film's interfaces are left out.", "known_error": "It usually reads low, and it failed its check on changes. For about 35 chalcogenide glasses and films at room temperature, it gave a median of about 0.75 of the measured value, and 0.6 to 1.15 for eight in ten. Most bulk selenides read about 0.7, as did Ge₂Sb₂Te₅, the best-measured film, while one laboratory's films and two Te-rich glasses mostly read high. It followed the changes among bulk Ge–Ga–Se glasses, but among like tellurides it did worse than assuming none. Other temperatures are unchecked, and many such glasses soften or crystallise below 600 K.", "at_300_k_w_per_m_k": 0.128, "along_x_y_and_z_at_300_k_w_per_m_k": [0.123, 0.133, 0.128], "by_temperature_w_per_m_k": {"100 K": 0.121, "150 K": 0.125, "200 K": 0.127, "250 K": 0.128, "300 K": 0.128, "400 K": 0.129, "500 K": 0.129, "600 K": 0.129}}, "dielectric_response": {"method": "Perturbation theory in r²SCAN+rVV10 by our DFT code, on one shifted k-point, with the ions' part from the harmonic modes at Γ. One soft mode can dominate that part in a cell.", "known_error": "These weren't checked against measurements, and defect levels in a quenched cell's gap can inflate them. In 99 chalcogenide cells the electronic constant was a median 6% above that of a method in VASP, and the static one 9%. In this cell, the program warned that the k-points may be too few for this response.", "electronic_dielectric_constant": 17.0, "static_dielectric_constant": 25.8, "mean_born_charges_e": {"Ge": 1.59, "Sb": 1.39, "Si": 1.31, "Te": -1.69}}, "run_times": ["r²SCAN+rVV10 relaxation, perturbation theory with a field and Allen–Feldman sums in our DFT code (100 atoms): 1,107 s on 16 vCPUs (AMD EPYC)."]}